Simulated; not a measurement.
{"formula": "Sr3FeN3", "space_group": "Cmcm", "property": "refractive index and optical absorption", "method": {"name": "r²SCAN by independent particles, moved to HSE06's gap, without excitons, local fields, phonons or spin–orbit coupling", "program": "dft", "known_error": "We have no test on magnets, and in our tests on 54 other crystals with direct gaps over 1.2 eV, it missed the refractive index measured below the gap by 3% on average."}, "notes": ["HSE06 can open a false gap in a magnetic chalcogenide, pnictide or intermetallic compound of V, Cr, Fe, Co or Ni that is really a metal, or make a real gap far too wide: in one of our tests three times the measured one.", "The onsets share the error of HSE06's gap. In our tests on 44 magnetic insulators of 3d metals, HSE06 missed the measured gap, mostly an edge of absorption, by 0.7 eV on average, and was usually too wide.", "The remaining notes are on the crystal's structure and ground state.", "r²SCAN can choose the wrong magnetic order, or give one to a crystal that really has none."], "caution": "Some of these results are doubtful; see the notes after them.", "structure": {"cell": {"a": 8.924, "b": 10.508, "c": 5.365}, "sites": [["Sr", "4c", 0, 0.1089, 0.25], ["Sr", "8g", 0.2132, 0.3797, 0.25], ["Fe", "4c", 0, 0.6999, 0.25], ["N", "4c", 0, 0.8727, 0.25], ["N", "8g", 0.1887, 0.6365, 0.25]], "relaxed_in": "r²SCAN", "starting_structure": "a guess, made by putting other elements into a known structure and scaling its cell"}, "values": {"refractive_index_at_long_wavelengths": 2.61, "electronic_permittivity": 6.83, "refractive_index_at_589_nm": 2.36, "refractive_index_at_589_nm_by_polarisation": {"along a": 2.31, "along b": 2.34, "along c": 2.52}, "birefringence_at_long_wavelengths": 0.629, "birefringence_at_589_nm": 0.212, "abbe_number": null, "onset_of_direct_absorption_at_1_per_μm_eV": 1.39, "onset_above_band_gap_eV": 0.03, "onset_of_direct_absorption_at_10_per_μm_eV": 1.7, "direct_absorption_at_589_nm_per_μm": 12, "efficiency_of_an_ideal_solar_cell_0.5_μm_thick_by_direct_absorption_percent": 32.7}, "ground_state": {"method": "r²SCAN", "program": "dft", "energy_above_hull_meV_per_atom": 55, "magnetic_order": "antiferromagnetic"}, "notes_on_the_results": {"notes": ["Every transition is moved up by 0.97 eV, which makes the least direct gap 1.36 eV, as in HSE06. That is also its band gap.", "The transition across r²SCAN's least direct gap is forbidden or nearly so: its Kane energy 2|p|²/m is under 0.01 eV. The first transition at that point whose mean Kane energy is 1 eV or more lies 2.33 eV higher.", "Some polarisation reaches 1 per μm at 1.38 eV, and at 2.20 eV all of them do, a spread of 0.83 eV. By axis, it is first reached at 1.38 eV along a, 1.38 eV along b and 2.19 eV along c.", "Up to 8 eV, the mean ε₂, smoothed by 0.1 eV, has peaks of 4.1 at 1.9 eV, 6.2 at 3.7 eV, 6.9 at 4.9 eV and 5.9 at 5.9 eV.", "Light of 589 nm lies above the direct gap, so the index there is the real part of a complex one, which we haven't tested and which can change fast with the wavelength. The mean index doesn't rise from 656 nm to 486, where it is 2.84 and 2.60, so it has no Abbe number.", "Sunlight (AM1.5G) offers 34.3 mA/cm² above the band gap of 1.36 eV, of which a film 500 nm thick on a mirror, with no reflection at its front, absorbs 33.4. With only the radiative loss of a perfect absorber with that gap, a film's efficiency would be 32.7%. That is as uncertain as the absorption near the edge.", "The shift exceeds the gap that it corrects, so the strength of the absorption near the edge is uncertain. Where that absorption is strong, the index is uncertain too, even at long wavelengths. In a magnet one shift for all transitions is crude, and those within an ion's own shell, which colour many such crystals, are missing.", "The order of its spins splits polarisations that the given structure makes alike, so the spread of the onsets is unsure, and the birefringence may owe something to that order.", "The remaining notes are on the crystal's structure and ground state.", "The crystal lies 55 meV per atom above another structure of this formula, one from the Materials Project in space group P6_3/m.", "Without a U, the gap in r²SCAN of a compound with moments on an open d shell can be several times too narrow."]}, "run_times": {"this_property": ["HSE06 single point with band energies (28 atoms, 16 k-points, bands at 4 k-points, spin-polarised): 68 s on 16 vCPUs (AMD EPYC).", "r²SCAN single point with independent-particle optics (28 atoms, 96 k-points, 48-point k-mesh for the optics, 302 bands, k·p interpolation between the k-points, spin-polarised): 2.2 min on 16 vCPUs (AMD EPYC).", "r²SCAN single point with independent-particle optics (28 atoms, 96 k-points, 1 k-point for the optics, 114 empty bands, spin-polarised): 55 s on 16 vCPUs (AMD EPYC).", "Together these used 68 vCPU-minutes."]}}